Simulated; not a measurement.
{"material": "amorphous SiO₂/largely crystalline HfO₂ with an oxide layer of 50% Hg and 50% Zr", "family": "dipole layers between amorphous silica and largely crystalline hafnia", "design": {"dopant": "Zr", "codopant": "Hg", "share": 50}, "added_cations_1e14_per_cm2": {"Hg": 3.63, "Zr": 3.63}, "method": "Learned potentials made this structure. NEP89 quenched the two films, and PET-MAD relaxed them, and then, with every mass set to 25 u, melted the middle of the stack at 5000 K, held it at 3200 K for 4.5 ps, cooled it to 1400 K in 9 ps and then to 100 K, and relaxed it. r²SCAN at 500 eV (PAW, Γ point, dipole correction) then relaxed it for up to 12 steps, towards 0.12 eV/Å. Atoms tagged 0 stayed where the potentials put them, and those tagged 2 moved as one body. The undoped stacks' and crystalline oxides' values were calculated beforehand in the DFT code, with the same PAW files. A threshold shift is the vacuum step of a blank, which is the same stack with a layer of HfO₂, less this stack's.", "check_against_measurements": "This method missed its check: for six elements, differences between mean shifts were 0.32 V off, where 0.25 was allowed and predicting no change gives 0.44. That supports a large change's direction, and not its size. The other quantities are unchecked. No measured shift was compared for Hg. No measured shift was compared for Zr.", "limits": "There is no silicon channel, gate metal or fixed charge, and the layer was put at the interface by hand. The potentials have no explicit long-range electrostatics. PET-MAD's energies favour large dipoles more than r²SCAN's do, so it probably exaggerates differences between layers. The slab's free faces can set its gap. The melt's height is fixed by an assumed volume for each oxide, which the added thickness mostly repeats.", "note": "This is one small glass. Its step scatters from glass to glass by 0.6 to 1.2 V, depending on the layer, so only the mean of many is a prediction. A state's shares are as the DFT code divides it among the atoms, and another division would give other shares.", "zero_of_the_shifts": "The blank only adds HfO₂ to HfO₂, which should shift nothing, yet its vacuum step lies 0.26 ± 0.05 V from that of the stack with no layer, for an unknown cause. So the zero of these shifts is unsure by about that much, and those from the blank were mostly more negative than the measured ones.", "r2SCAN": {"vacuum_step_hafnia_less_silica_eV": -1.852, "slab_gap_eV": 1.952, "highest_filled_state_shares": {"O": 0.95, "Si": 0.04, "Hf": 0.0, "Hg": 0.02, "Zr": 0.0}, "lowest_empty_state_shares": {"O": 0.48, "Si": 0.03, "Hf": 0.03, "Hg": 0.46, "Zr": 0.0}, "threshold_shift_V": 0.43, "largest_force_left_eV_per_angstrom": 0.774, "dopants": {"Hg": {"effective_coordination_number": 2.57, "oxygen_bond_angstrom": 2.138, "share_of_its_oxygens_on_Si": 0.7, "share_of_its_oxygens_on_Hf": 0.6}, "Zr": {"effective_coordination_number": 5.47, "oxygen_bond_angstrom": 2.12, "share_of_its_oxygens_on_Si": 0.33, "share_of_its_oxygens_on_Hf": 0.67}}, "Si_O_Si_bridges": 40, "oxygens_on_one_Si": 16, "O_O_bonds": 0}, "structure_from_the_learned_potentials": {"cell_angstrom": [10.5, 10.5, 29.0], "elements": "O O Si O O O O O O Si Si O Si Si Si O O O Si O O O Si O O O Si Si O O Si O O O Si O Si O O Si O O O O O Si O Si O Si Si O O Si Si Si O O O O O Si O O O O Si Si O O O O Hf Hf O Hf O O Hf O Hf O O Hf Hf O Hf O Hf O O O O O O Hf O O O O O Hf O Hf O O Hf Hf O O Hf O O O O O O O O O Hf O O O O Hf O O Hf Hf Hf O O Hf O Hf Hf O O O O O Hf O O O O O O O Hg O O Hg O Zr Hg O O Zr Hg Zr Zr O", "tags": "10000100011111010100010000011110100100011101110110011100100100010010101011121212111122212122221111112211112121212221212212112212111122222222112211111111111111111111", "positions_angstrom": [[5.246, 4.401, 10.116], [2.27, 1.735, 8.347], [4.449, 5.534, 6.149], [8.019, 7.15, 5.156], [8.524, 3.012, 6.381], [10.224, 5.332, 10.413], [5.318, 6.712, 5.408], [0.569, 9.319, 8.597], [6.514, 10.289, 7.647], [2.967, 0.802, 9.523], [3.133, 8.449, 13.25], [5.754, 8.709, 9.69], [8.805, 1.617, 16.7], [1.402, 0.488, 12.388], [6.81, 8.898, 8.464], [8.244, 1.782, 13.091], [5.598, 1.404, 5.784], [8.327, 9.039, 9.084], [6.651, 0.181, 6.049], [6.735, 7.722, 7.354], [9.37, 0.597, 7.8], [1.233, 1.802, 13.366], [8.494, 4.187, 7.494], [1.124, 5.967, 8.272], [9.398, 8.479, 6.847], [2.342, 7.92, 7.125], [1.857, 1.486, 6.759], [10.206, 3.718, 9.997], [4.492, 1.236, 9.852], [4.494, 3.488, 16.627], [8.093, 2.425, 11.638], [7.057, 4.287, 8.194], [5.164, 2.577, 12.011], [2.818, 5.676, 6.055], [5.484, 4.293, 8.539], [0.018, 10.31, 11.909], [4.62, 2.615, 6.282], [8.17, 0.663, 5.612], [8.886, 5.684, 7.077], [5.345, 8.72, 11.29], [2.355, 9.904, 13.274], [6.367, 7.772, 12.058], [1.88, 10.378, 6.527], [3.801, 8.3, 11.735], [1.343, 3.723, 9.831], [1.288, 5.395, 9.795], [4.791, 5.529, 7.744], [4.645, 5.084, 16.522], [5.47, 10.308, 11.81], [1.972, 9.331, 7.76], [1.638, 6.504, 6.805], [9.56, 2.632, 10.967], [8.534, 5.508, 18.123], [5.77, 4.1, 11.641], [9.27, 1.555, 6.477], [6.573, 7.714, 5.734], [2.446, 6.004, 10.699], [0.367, 1.914, 6.2], [4.869, 4.063, 5.549], [7.107, 1.51, 10.659], [4.868, 2.918, 7.883], [9.285, 6.987, 6.195], [3.149, 9.836, 8.752], [7.388, 3.905, 11.633], [9.59, 3.572, 8.522], [6.321, 9.27, 5.262], [5.542, 1.263, 11.072], [9.541, 9.507, 8.103], [2.187, 0.799, 10.953], [3.066, 2.214, 5.962], [2.103, 7.299, 13.856], [0.346, 6.641, 5.804], [1.504, 4.211, 19.212], [6.717, 7.311, 18.55], [3.414, 3.228, 19.305], [3.167, 0.737, 22.306], [6.564, 5.971, 20.196], [8.417, 9.829, 21.828], [5.071, 10.138, 19.467], [6.666, 7.424, 23.841], [8.647, 8.873, 15.994], [3.136, 5.76, 19.981], [10.28, 3.31, 19.557], [5.11, 4.411, 19.731], [10.167, 5.985, 22.318], [3.163, 4.611, 23.791], [8.42, 3.32, 23.414], [3.196, 0.259, 20.238], [4.918, 8.572, 23.412], [7.657, 8.573, 14.237], [1.418, 7.101, 22.025], [4.916, 1.856, 22.021], [4.918, 7.103, 22.023], [3.165, 9.861, 23.774], [7.983, 5.745, 14.294], [8.369, 10.188, 19.409], [1.393, 8.099, 19.329], [10.087, 5.874, 20.186], [4.691, 0.727, 17.934], [4.451, 8.379, 14.255], [10.166, 7.423, 23.84], [3.167, 5.984, 22.318], [8.478, 8.002, 19.424], [8.598, 4.294, 19.748], [6.704, 0.534, 20.254], [10.16, 0.356, 20.239], [6.666, 5.987, 22.315], [1.214, 2.797, 15.152], [10.171, 2.17, 23.834], [2.298, 4.496, 14.479], [8.417, 8.575, 23.412], [2.028, 8.208, 16.676], [8.422, 4.579, 21.835], [1.421, 1.855, 22.016], [1.413, 9.826, 21.827], [6.756, 3.41, 19.623], [6.669, 9.867, 23.784], [1.177, 5.838, 18.029], [4.922, 9.828, 21.828], [10.172, 4.613, 23.792], [1.376, 10.054, 19.712], [3.167, 2.167, 23.841], [6.725, 9.348, 18.4], [7.413, 7.338, 16.683], [4.913, 4.577, 21.835], [4.916, 3.32, 23.416], [10.37, 9.337, 15.084], [6.668, 4.614, 23.786], [8.701, 5.189, 16.012], [3.31, 2.063, 17.495], [10.103, 7.165, 18.514], [1.806, 0.507, 18.053], [8.416, 7.104, 22.023], [10.169, 0.736, 22.308], [6.667, 2.173, 23.837], [1.417, 8.57, 23.412], [6.667, 0.738, 22.309], [3.17, 7.421, 23.844], [10.166, 9.865, 23.783], [8.418, 1.855, 22.021], [5.358, 5.243, 12.668], [1.674, 3.327, 17.344], [1.42, 3.319, 23.414], [1.417, 4.575, 21.832], [5.244, 5.617, 18.006], [9.981, 6.929, 16.343], [3.229, 5.933, 16.607], [4.609, 8.154, 18.961], [8.22, 3.107, 16.233], [10.354, 1.54, 16.124], [8.941, 9.605, 12.944], [0.025, 4.605, 15.444], [8.072, 0.307, 16.016], [2.554, 5.096, 12.53], [5.511, 5.679, 15.353], [2.971, 7.094, 18.396], [6.635, 1.933, 14.584], [9.97, 9.295, 17.786], [8.594, 1.33, 18.271], [1.196, 10.081, 16.303], [5.133, 10.373, 14.694], [6.355, 6.763, 13.831], [1.449, 6.29, 15.573], [2.496, 1.275, 15.736]]}, "structure_after_r2SCAN": {"cell_angstrom": [10.5, 10.5, 29.0], "elements": "O O Si O O O O O O Si Si O Si Si Si O O O Si O O O Si O O O Si Si O O Si O O O Si O Si O O Si O O O O O Si O Si O Si Si O O Si Si Si O O O O O Si O O O O Si Si O O O O Hf Hf O Hf O O Hf O Hf O O Hf Hf O Hf O Hf O O O O O O Hf O O O O O Hf O Hf O O Hf Hf O O Hf O O O O O O O O O Hf O O O O Hf O O Hf Hf Hf O O Hf O Hf Hf O O O O O Hf O O O O O O O Hg O O Hg O Zr Hg O O Zr Hg Zr Zr O", "tags": "10000100011111010100010000011110100100011101110110011100100100010010101011121212111122212122221111112211112121212221212212112212111122222222112211111111111111111111", "positions_angstrom": [[5.185, 4.421, 10.102], [2.27, 1.735, 8.347], [4.449, 5.534, 6.149], [8.019, 7.15, 5.156], [8.524, 3.012, 6.381], [10.243, 5.353, 10.41], [5.318, 6.712, 5.408], [0.569, 9.319, 8.597], [6.514, 10.289, 7.647], [3.053, 0.806, 9.457], [3.4, 8.516, 13.197], [5.733, 8.755, 9.648], [9.182, 1.599, 16.252], [1.507, 0.42, 12.246], [6.81, 8.898, 8.464], [8.002, 1.965, 13.114], [5.598, 1.404, 5.784], [8.326, 9.04, 9.094], [6.651, 0.181, 6.049], [6.735, 7.722, 7.354], [9.37, 0.597, 7.8], [1.338, 1.767, 13.123], [8.494, 4.187, 7.494], [1.124, 5.967, 8.272], [9.398, 8.479, 6.847], [2.342, 7.92, 7.125], [1.857, 1.486, 6.759], [10.216, 3.744, 9.996], [4.573, 1.254, 9.821], [5.125, 3.244, 15.985], [8.072, 2.547, 11.599], [7.057, 4.287, 8.194], [5.236, 2.638, 11.998], [2.818, 5.676, 6.055], [5.484, 4.293, 8.539], [0.145, 10.255, 11.711], [4.62, 2.615, 6.282], [8.17, 0.663, 5.612], [8.886, 5.684, 7.077], [5.507, 8.81, 11.247], [2.409, 9.858, 13.282], [6.612, 7.841, 11.891], [1.88, 10.378, 6.527], [3.989, 8.38, 11.687], [1.354, 3.739, 9.835], [1.291, 5.414, 9.768], [4.791, 5.529, 7.744], [5.298, 4.887, 16.036], [5.638, 10.378, 11.802], [1.972, 9.331, 7.76], [1.638, 6.504, 6.805], [9.582, 2.697, 11.043], [9.032, 5.444, 17.656], [5.788, 4.176, 11.581], [9.27, 1.555, 6.477], [6.573, 7.714, 5.734], [2.5, 6.08, 10.558], [0.367, 1.914, 6.2], [4.869, 4.063, 5.549], [7.157, 1.618, 10.594], [4.868, 2.918, 7.883], [9.285, 6.987, 6.195], [3.149, 9.836, 8.752], [7.408, 4.039, 11.518], [9.59, 3.572, 8.522], [6.321, 9.27, 5.262], [5.612, 1.317, 11.037], [9.541, 9.507, 8.103], [2.355, 0.733, 10.91], [3.066, 2.214, 5.962], [2.474, 7.256, 13.671], [0.346, 6.641, 5.804], [2.061, 4.182, 18.773], [7.364, 7.057, 18.037], [4.015, 3.085, 18.759], [3.849, 0.569, 21.711], [7.233, 5.732, 19.638], [9.098, 9.661, 21.232], [5.739, 9.972, 18.767], [7.347, 7.256, 23.246], [8.929, 8.872, 15.776], [3.764, 5.652, 19.404], [10.877, 3.188, 18.97], [5.721, 4.182, 19.198], [10.848, 5.817, 21.722], [3.844, 4.443, 23.196], [9.102, 3.152, 22.819], [3.918, 0.147, 19.534], [5.6, 8.404, 22.816], [7.779, 8.689, 14.066], [2.1, 6.933, 21.43], [5.597, 1.687, 21.425], [5.599, 6.935, 21.428], [3.846, 9.693, 23.179], [8.54, 5.884, 13.724], [9.068, 10.036, 18.915], [2.034, 7.959, 18.826], [10.854, 5.676, 19.57], [5.304, 0.477, 17.102], [4.711, 8.578, 14.188], [10.847, 7.255, 23.245], [3.849, 5.816, 21.722], [9.064, 7.821, 18.907], [9.157, 4.106, 19.167], [7.311, 0.292, 19.639], [10.85, 0.231, 19.652], [7.348, 5.819, 21.719], [1.584, 2.759, 14.824], [10.852, 2.002, 23.239], [2.746, 4.385, 14.184], [9.099, 8.407, 22.817], [2.494, 8.148, 16.25], [9.104, 4.411, 21.239], [2.103, 1.687, 21.42], [2.094, 9.658, 21.232], [7.357, 3.181, 19.046], [7.351, 9.699, 23.188], [1.842, 5.757, 17.425], [5.604, 9.66, 21.233], [10.853, 4.445, 23.196], [2.048, 9.902, 19.149], [3.848, 1.999, 23.246], [7.502, 9.183, 17.611], [7.852, 7.078, 16.083], [5.594, 4.409, 21.24], [5.598, 3.152, 22.82], [10.559, 9.303, 14.722], [7.349, 4.446, 23.19], [9.06, 5.205, 15.528], [3.736, 1.841, 17.037], [10.738, 7.071, 18.007], [2.35, 0.344, 17.458], [9.097, 6.936, 21.428], [10.85, 0.568, 21.712], [7.348, 2.005, 23.242], [2.099, 8.402, 22.817], [7.348, 0.57, 21.714], [3.851, 7.253, 23.248], [10.848, 9.697, 23.187], [9.1, 1.686, 21.426], [5.448, 5.358, 12.592], [2.262, 3.243, 16.882], [2.101, 3.151, 22.818], [2.099, 4.407, 21.237], [5.888, 5.366, 17.509], [10.438, 6.851, 15.951], [3.974, 5.851, 16.048], [5.347, 7.986, 18.356], [8.655, 3.128, 15.923], [10.733, 1.438, 15.725], [9.041, 9.618, 12.692], [0.403, 4.537, 15.057], [8.3, 0.377, 15.536], [2.768, 5.107, 12.277], [6.404, 5.239, 14.988], [3.605, 6.99, 17.845], [6.595, 2.586, 14.497], [10.478, 9.209, 17.352], [9.097, 1.209, 17.813], [1.62, 9.967, 15.675], [5.977, 10.066, 15.109], [6.851, 6.743, 13.536], [1.905, 6.095, 15.245], [2.96, 1.257, 15.242]]}, "run_times": ["melt and quench of 2 cells with the learned potential PET-MAD, 64 runs (164 atoms): 2,432 to 6,068 s each on 4 vCPUs (AMD EPYC, Intel Xeon).", "r²SCAN relaxation, 117 runs (164 atoms): 139 to 2,108 s each on 16 vCPUs (AMD EPYC, Intel Xeon).", "HSE06 single point, 2 runs (164 atoms): 415 to 482 s each on 16 vCPUs (AMD EPYC)."]}